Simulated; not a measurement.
{"formula": "YNi5Ga7", "space_group": "Imm2", "property": "relaxed structure and formation energy", "method": {"name": "r²SCAN", "program": "dft", "known_error": "On alloys and other crystals with few anions or none in our tests, it missed measured formation enthalpies by 0.05 eV per atom and volumes by 1.5% on average. Its competing phases and elements may have used any of our builds. Put on one zero, their energies agreed within 0.13 meV per atom in nine of ten, but about one magnetic run in fifty ended in another state."}, "notes": ["A learned potential took the relaxation's first steps, and DFT finished it. No distortion of lower symmetry was looked for, except any that an order of spins or orbitals brings, so the crystal may be unstable against one.", "The hull is built from a list of measured and predicted phases of these elements, in the same method. Most of those were relaxed by a learned potential and then loosely by DFT, which in a few left the potential's cell as it was.", "In our tests the cohesive energies of 22 transition metals missed by 0.4 eV per atom on average, and a compound carries its elements' errors in proportion.", "The states at the Fermi level are averaged over about 0.1 eV.", "A label such as Ni1 counts that element's sites, in the structure's order.", "The formation energy is relative to hcp Y (ferromagnetic in r²SCAN, unlike the real metal; the moments lower that metal by about 40 meV per Y atom), ferromagnetic fcc Ni and α-Ga.", "Our list of phases has no other structure of this formula, so none was compared."], "values": {"formation_energy_eV_per_atom": -0.464, "energy_above_hull_meV_per_atom": 42, "cohesive_energy_eV_per_atom": 4.1, "band_gap_eV": 0.0, "states_at_fermi_level_per_eV_per_atom": 0.35, "unenhanced_sommerfeld_coefficient_mJ_per_K2_per_mol_of_atoms": 0.82, "density_g_per_cm3": 8.05, "volume_Å3_per_atom": 13.82, "magnetic_order": "none", "dimensions_of_bonding": 3, "is_polar": true, "nearest_neighbours_Å": {"Ni–Ga": 2.41, "Ga–Ga": 2.56, "Y–Ga": 2.83}, "neighbours": {"Y": "10 Ga at 2.83 to 3.20 Å and 10 Ni (2 at 3.15, 4 at 3.21 and 4 at 3.28 Å)", "Ni1": "6 Ga (2 at 2.49, 2 at 2.53 and 2 at 2.67 Å), 4 Ni at 2.57 Å and 2 Y at 3.15 Å [distorted icosahedron]", "Ni2": "7 Ga at 2.41 to 2.66 Å, 3 Ni (1 at 2.48, 1 at 2.54 and 1 at 2.57 Å) and 2 Y at 3.21 and 3.28 Å [icosahedron]", "Ga1": "9 Ga (5 at 2.56 to 2.79 and 4 at 3.16 Å), 4 Ni at 2.57 Å and 1 Y at 2.96 Å", "Ga2": "7 Ga (1 at 2.56, 2 at 2.92 and 4 at 3.08 Å), 6 Ni (4 at 2.66 and 2 at 2.67 Å) and 1 Y at 2.83 Å", "Ga3": "4 Ni at 2.41 Å, 6 Ga (2 at 2.68, 2 at 2.69 and 2 at 2.72 Å) and 2 Y at 3.20 Å [distorted icosahedron]", "Ga4": "5 Ni (2 at 2.42 and 3 at 2.53 Å), 5 Ga at 2.68 to 2.92 Å and 2 Y at 3.05 Å", "Ga5": "5 Ni (2 at 2.48, 1 at 2.49 and 2 at 2.66 Å), 8 Ga at 2.68 to 3.16 Å and 1 Y at 2.95 Å"}, "lowest_mixture_of_other_formulas": [{"formula": "Ni2Ga3", "space_group": "P-3m1", "share_of_atoms": 0.385, "formation_energy_eV_per_atom": -0.426, "structure_is_from": "the Materials Project"}, {"formula": "Y2Ni3Ga5", "space_group": "Ibam", "share_of_atoms": 0.385, "formation_energy_eV_per_atom": -0.649, "structure_is_from": "Alexandria"}, {"formula": "NiGa", "space_group": "P6/mmm", "share_of_atoms": 0.231, "formation_energy_eV_per_atom": -0.402, "structure_is_by_analogy": true}], "energy_above_that_mixture_meV_per_atom": 42}, "structure": {"cell": {"a": 5.018, "b": 8.572, "c": 8.352}, "sites": [["Y", "2a", 0, 0, 0], ["Ni", "2b", 0, 0.5, 0.2724], ["Ni", "8e", 0.2471, 0.2596, 0.753], ["Ga", "2a", 0, 0, 0.355], ["Ga", "2a", 0, 0, 0.6617], ["Ga", "2b", 0, 0.5, 0.7373], ["Ga", "4d", 0, 0.2974, 0.4923], ["Ga", "4d", 0, 0.3439, 0.0209]], "relaxed_in": "r²SCAN", "before_relaxation": {"source": "a calculated one from the Alexandria database", "space_group": "Imm2", "cell": {"a": 5.092, "b": 8.671, "c": 8.439}, "sites": [["Y", "2a", 0, 0, 0], ["Ni", "2b", 0, 0.5, 0.2712], ["Ni", "8e", 0.247, 0.26, 0.752], ["Ga", "2a", 0, 0, 0.3553], ["Ga", "2a", 0, 0, 0.6615], ["Ga", "2b", 0, 0.5, 0.7365], ["Ga", "4d", 0, 0.2997, 0.4909], ["Ga", "4d", 0, 0.343, 0.0197]]}}, "notes_on_the_results": {"notes": ["The NiGa in the mixture lies 41 meV per atom below a measured form, which is in space group Pm-3m (COD 1523760).", "The relaxed crystal is itself among the listed phases, one from Alexandria.", "No lower state came from starting with parallel or opposed spins."]}, "run_times": {"relaxation_and_ground_state": ["The learned potential PET-OMat, first guess at the structure, which DFT may not use (13 atoms): 8 s on 4 vCPUs (Intel Xeon).", "r²SCAN single point, 12 runs: from 12 s (13 atoms, 180 k-points, light settings) to 4.0 min (26 atoms, 96 k-points, spin-polarised, light settings) on 4 vCPUs, summing to 15 min.", "r²SCAN relaxation, 2 runs (13 atoms): 36 s (256 k-points, 5 steps) and 50 s (500 k-points, 4 steps) on 4 vCPUs.", "r²SCAN single point with band energies (13 atoms, 256 k-points, bands at 228 k-points): 59 s on 4 vCPUs (AMD EPYC 9R45).", "Together these used 71 vCPU-minutes."]}}